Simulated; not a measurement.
{"formula": "MnCrN2", "space_group": "I-42d", "property": "relaxed structure and formation energy", "method": {"name": "r²SCAN", "program": "dft", "known_error": "On magnetic metals in our tests, it missed measured formation enthalpies by 0.08 eV per atom and volumes by 2% on average. Its competing phases and elements may have used any of our builds. Put on one zero, their energies agreed within 0.13 meV per atom in nine of ten, but about one magnetic run in fifty ended in another state."}, "notes": ["A learned potential took the relaxation's first steps, and DFT finished it. No distortion of lower symmetry was looked for, except any that an order of spins or orbitals brings, so the crystal may be unstable against one.", "The hull is built from a list of measured and predicted phases of these elements, in the same method. Most of those were relaxed by a learned potential and then loosely by DFT, which in a few left the potential's cell as it was.", "In our tests the cohesive energies of 22 transition metals missed by 0.4 eV per atom on average, and a compound carries its elements' errors in proportion.", "The states at the Fermi level are averaged over about 0.1 eV.", "r²SCAN can give a metal moments that are too large, or that the real one lacks, and can choose the wrong order."], "values": {"formation_energy_eV_per_atom": -0.627, "energy_above_hull_meV_per_atom": 98, "cohesive_energy_eV_per_atom": 4.7, "band_gap_eV": 0.0, "states_at_fermi_level_per_eV_per_atom": 0.14, "unenhanced_sommerfeld_coefficient_mJ_per_K2_per_mol_of_atoms": 0.32, "density_g_per_cm3": 5.07, "volume_Å3_per_atom": 11.05, "magnetic_order": "ferrimagnetic", "kind_of_order_is_decided_in_this_method": true, "net_moment_μB_per_formula_unit": 1.99, "dimensions_of_bonding": 3, "is_polar": false, "nearest_neighbours_Å": {"Cr–N": 1.86, "Mn–N": 2.0}, "neighbours": {"Mn": "4 N at 2.00 Å [MnN₄ tetrahedron]", "Cr": "4 N at 1.86 Å [CrN₄ tetrahedron]", "N": "2 Cr at 1.86 Å and 2 Mn at 2.00 Å"}, "shortest_distances_of_other_pairs_Å": {"Mn–Mn": 3.14, "Mn–Cr": 3.14, "Cr–Cr": 3.14}, "lowest_mixture_of_other_formulas": [{"formula": "CrN", "space_group": "Fm-3m", "share_of_atoms": 0.5, "formation_energy_eV_per_atom": -0.862, "structure_is_from": "the Materials Project"}, {"formula": "MnN", "space_group": "Fm-3m", "share_of_atoms": 0.5, "formation_energy_eV_per_atom": -0.587, "structure_is_from": "the Materials Project"}], "energy_above_that_mixture_meV_per_atom": 98}, "structure": {"cell": {"a": 4.474, "c": 8.836}, "sites": [["Mn", "4a", 0, 0, 0], ["Cr", "4b", 0, 0, 0.5], ["N", "8d", 0.2761, 0.25, 0.125]], "relaxed_in": "r²SCAN", "before_relaxation": {"source": "a calculated one from the Alexandria database", "space_group": "I-42d", "cell": {"a": 4.35, "c": 8.708}, "sites": [["Mn", "4a", 0, 0, 0], ["Cr", "4b", 0, 0, 0.5], ["N", "8d", 0.2501, 0.25, 0.125]]}}, "notes_on_the_results": {"notes": ["Through its 4 N, Mn shares corners with 4 Mn (Mn–N–Mn 104°) and 8 Cr. Through its 4 N, Cr shares corners with 8 Mn and 4 Cr (Cr–N–Cr 115°).", "The formation energy is relative to antiferromagnetic δ-Mn (lower in r²SCAN than its usual form), antiferromagnetic bcc Cr and N₂ molecules.", "Another structure of this formula, one from the Materials Project in space group Pna2_1, lies 76 meV per atom above the crystal.", "It has no gap, as the valence and conduction bands overlap, by at least 0.52 eV."]}, "run_times": {"relaxation_and_ground_state": ["The learned potential PET-OMat, first guess at the structure, which DFT may not use (8 atoms): 9 s on 4 vCPUs (AMD EPYC).", "r²SCAN single point, 17 runs (8 atoms, spin-polarised): from 12 s (128 k-points) to 41 s (972 k-points) on 4 vCPUs (Intel Xeon), summing to 6.5 min.", "r²SCAN single point, 10 runs (spin-polarised): from 11 s (16 atoms, 216 k-points, light settings) to 19 s (16 atoms, 256 k-points, light settings) on 16 vCPUs (Intel Xeon), summing to 2.5 min.", "r²SCAN relaxation, 4 runs (spin-polarised): from 19 s (8 atoms, 432 k-points, 5 steps) to 91 s (16 atoms, 240 k-points, 6 steps) on 16 vCPUs (Intel Xeon), summing to 3.4 min.", "r²SCAN single point with band energies, 5 runs (8 atoms, 972 k-points, spin-polarised): from 13 s (bands at 17 k-points) to 52 s (bands at 330 k-points) on 16 vCPUs (Intel Xeon), summing to 2.5 min.", "Together these used 2.7 vCPU-hours."]}}